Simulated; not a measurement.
{"formula": "La2Sc3Si4", "space_group": "Pnma", "property": "relaxed structure and formation energy", "method": {"name": "r²SCAN", "program": "dft", "known_error": "On alloys and other crystals with few anions or none in our tests, it missed measured formation enthalpies by 0.05 eV per atom and volumes by 1.5% on average. Its competing phases and elements may have used any of our builds. Put on one zero, their energies agreed within 0.13 meV per atom in nine of ten, but about one magnetic run in fifty ended in another state."}, "notes": ["A learned potential took the relaxation's first steps, and DFT finished it. No distortion of lower symmetry was looked for, except any that an order of spins or orbitals brings, so the crystal may be unstable against one.", "The hull is built from a list of measured and predicted phases of these elements, in the same method. Most of those were relaxed by a learned potential and then loosely by DFT, which in a few left the potential's cell as it was.", "In our tests the cohesive energies of 22 transition metals missed by 0.4 eV per atom on average, and a compound carries its elements' errors in proportion.", "The states at the Fermi level are averaged over about 0.1 eV.", "A label such as Sc1 counts that element's sites, in the structure's order.", "The formation energy is relative to double hcp La, hcp Sc (ferromagnetic in r²SCAN, unlike the real metal; the moments lower that metal by about 40 meV per Sc atom) and diamond Si.", "Our list of phases has no other structure of this formula, so none was compared."], "structure": {"cell": {"a": 7.308, "b": 14.327, "c": 7.635}, "sites": [["La", "8d", 0.012, 0.098, 0.1716], ["Sc", "4c", 0.3413, 0.25, 0.9953], ["Sc", "8d", 0.1718, 0.1258, 0.6747], ["Si", "4c", 0.2099, 0.25, 0.3863], ["Si", "4c", 0.4681, 0.25, 0.6295], ["Si", "8d", 0.1491, 0.5398, 0.463]], "relaxed_in": "r²SCAN", "before_relaxation": {"source": "a guess, made by putting other elements into another crystal's structure, and relaxing or resizing it with learned potentials", "space_group": "Pnma", "cell": {"a": 7.297, "b": 14.349, "c": 7.619}, "sites": [["La", "8d", 0.0127, 0.0981, 0.1733], ["Sc", "4c", 0.3415, 0.25, 0.9972], ["Sc", "8d", 0.1714, 0.1232, 0.675], ["Si", "4c", 0.2136, 0.25, 0.394], ["Si", "4c", 0.4661, 0.25, 0.6288], ["Si", "8d", 0.1491, 0.5407, 0.4616]]}}, "values": {"formation_energy_eV_per_atom": -0.841, "energy_above_hull_meV_per_atom": 0, "cohesive_energy_eV_per_atom": 5.13, "band_gap_eV": 0.0, "states_at_fermi_level_per_eV_per_atom": 0.78, "unenhanced_sommerfeld_coefficient_mJ_per_K2_per_mol_of_atoms": 1.84, "density_g_per_cm3": 4.36, "volume_Å3_per_atom": 22.21, "magnetic_order": "none", "dimensions_of_bonding": 3, "is_polar": false, "nearest_neighbours_Å": {"Si–Si": 2.52, "Sc–Si": 2.76, "La–Si": 3.06}, "neighbours": {"La": "7 Si at 3.06 to 3.46 Å, 4 Sc at 3.51 to 3.67 Å and 3 La at 3.85 Å", "Sc1": "6 Si at 2.84 to 3.14 Å, 4 Sc at 3.27 Å and 4 La (2 at 3.51 and 2 at 3.57 Å)", "Sc2": "6 Si at 2.76 to 2.88 Å, 3 Sc (2 at 3.27 and 1 at 3.56 Å) and 2 La at 3.65 and 3.67 Å", "Si1": "1 Si at 2.65 Å, 4 Sc (3 at 2.84 and 1 at 3.14 Å) and 4 La (2 at 3.09 and 2 at 3.13 Å)", "Si2": "1 Si at 2.65 Å, 6 Sc at 2.76 to 2.94 Å and 2 La at 3.18 Å", "Si3": "1 Si at 2.52 Å, 4 Sc at 2.84 to 3.02 Å and 4 La (1 at 3.06, 2 at 3.14 and 1 at 3.46 Å)"}, "lowest_mixture_of_other_formulas": [{"formula": "LaSi", "space_group": "Cmcm", "share_of_atoms": 0.444, "formation_energy_eV_per_atom": -0.809, "structure_is_from": "the Materials Project"}, {"formula": "Sc5Si3", "space_group": "P6_3/mcm", "share_of_atoms": 0.444, "formation_energy_eV_per_atom": -0.81, "structure_is_from": "the Materials Project"}, {"formula": "ScSi", "space_group": "Cmcm", "share_of_atoms": 0.111, "formation_energy_eV_per_atom": -0.87, "structure_is_from": "the Materials Project"}], "energy_above_that_mixture_meV_per_atom": -25}, "notes_on_the_results": {"notes": ["The relaxed crystal is itself among the listed phases, one built by analogy with a form of Pr₂Sc₃Si₄.", "No lower state came from starting with parallel or opposed spins."]}, "run_times": {"relaxation_and_ground_state": ["The learned potential PET-MAD, first guess at the structure, which DFT may not use (36 atoms): 15 s on 4 vCPUs (AMD EPYC).", "r²SCAN single point, 15 runs: from 7 s (36 atoms, 48 k-points, light settings) to 58 s (36 atoms, 48 k-points, spin-polarised, light settings) on 16 vCPUs, summing to 8.0 min.", "r²SCAN relaxation (36 atoms, 48 k-points, 5 steps): 32 s on 16 vCPUs (Intel Xeon).", "r²SCAN single point with band energies (36 atoms, 64 k-points, bands at 84 k-points): 41 s on 16 vCPUs (AMD EPYC).", "Together these used 2.5 vCPU-hours."]}}